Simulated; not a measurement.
{"formula": "Li3Tb3ZrS8", "space_group": "R-3m", "property": "band gap", "method": {"name": "HSE06, without phonons or spin–orbit coupling", "program": "our DFT code", "known_error": "In our tests on six semiconductors with 4f electrons in the core, HSE06's gap was narrower than the measured one, mostly an edge of absorption, by 0.35 eV on average and by up to 0.6."}, "notes": ["HSE06's band edges were sought on its k-mesh, at points where the ground state's bands lie at or near their edges, and where its own levels pointed to a narrower gap. So a place that symmetry doesn't fix is usually taken from those bands, and is only rough.", "Real 4f levels can lie within the gap, and absorb light below it.", "Coordinates of k are in the reciprocal axes of the conventional cell.", "The remaining notes are on the crystal's structure and ground state.", "Tb is calculated as trivalent, with its 4f electrons held in the core, so their moment and levels are left out. Its PAW file is pslibrary's, regenerated with an added f projector that was set by agreement with VASP."], "values": {"band_gap_eV": 2.43, "gap_type": "indirect, but nearly direct", "valence_top_at": "near k = (0.11, 0.11, 0)", "conduction_bottom_at": "Γ", "least_direct_gap_eV": 2.44, "least_direct_gap_at": "Γ"}, "structure": {"cell": {"a": 7.79, "c": 18.44}, "sites": [["Li", "9d", 0.5, 0, 0.5], ["Tb", "9e", 0.5, 0, 0], ["Zr", "3a", 0, 0, 0], ["S", "6c", 0, 0, 0.2496], ["S", "18h", 0.1574, 0.8426, 0.0802]], "relaxed_in": "r²SCAN", "starting_structure": "a calculated one from the Alexandria database"}, "ground_state": {"method": "r²SCAN", "program": "our DFT code", "energy_above_hull_meV_per_atom": 3, "band_gap_eV": 1.9, "magnetic_order_without_4f_moments": "none"}, "notes_on_the_results": {"notes": ["At their nearest, the two edges' k-points lie 0.18 Å⁻¹ apart."]}, "run_times": {"this_property": ["Our DFT code, HSE06 single point with band energies (15 atoms, 3×3×3 k-mesh, bands at 4 k-points): 65 s on 16 vCPUs (Intel Xeon)."]}}